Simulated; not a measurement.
{"film": "amorphous GeSe₂", "guest": "Mn", "charge": "+1", "method": "Plane-wave PAW DFT in our DFT code, at Γ, in fixed periodic cells with one added atom of the guest. Many starts were proposed by a learned potential, and r²SCAN found every structure here, with a cutoff of 330 eV, coarse grids and a held total spin. Energies are single points at those structures, with a free spin and the program's search for lower electronic states, in r²SCAN, r²SCAN+rVV10 and PBEsol at 570 eV, and in HSE06 and DD-PBE0 at 510 eV. (The cutoffs are smooth, and the program's warnings quote their upper ends, 10% higher.) Another method may prefer another site, spin or path than r²SCAN's. DD-PBE0 is PBE0 with 1/ε∞ of exact exchange, here 0.18. A full shell with a wide gap was tested for a magnetic state only in r²SCAN. There is no spin–orbit coupling, and no thermal or zero-point term. A cell's highest filled and lowest empty Kohn–Sham levels are given where they lie at the guest, shifted for its images, which can put them outside the gap.", "cells": "The film is modelled by 6 periodic cells, with no surface, which were chosen from 10 for a low energy and a wide gap. First a learned NEP potential quenched them from the melt at a median rate of about 0.5 K/ps under 0.3 GPa, and the learned PET-MAD-S 1.6 annealed those. r²SCAN, in an earlier build of our DFT code, then aged each by keeping whichever of over 100 local disturbances lowered it, and r²SCAN+rVV10 relaxed it to zero stress. This record uses 3 of them. ", "check_against_measurements": "This film and charge haven't been checked. In the method's main check, which it missed, singly charged ions' barriers in SiO₂ and As₂Se₃ were about a quarter too low. Six looser comparisons were from 56% too low to 31% too high, and four disputed or doubtful measurements were missed by factors of 2 to 9.", "known_errors": "Cells' barriers scatter by a median 21% of their mean. A missed chain leaves a barrier too high, and a missed site too low. Searched twice as hard from another seed, 11 barriers under 2.8 eV moved by a mean of 7% (37% at worst). Higher ones are usually too high: 11 moved by a mean of 12% (39% at worst), mostly downwards. The RPA, at r²SCAN's structures, differed from 113 full shells' barriers by a mean of 4%, and VASP's r²SCAN from 14 barriers by 1%. In cells four times as large, 9 barriers at charge +1 moved by a mean of 1.4%, and 3 other saddles weren't found again. Real films have rarer and deeper traps, and other defects, than a few small cells do.", "film_alone": {"atoms_in_a_cell": {"Ge": 34, "Se": 68}, "density_g_per_cm3": 4.15, "r²SCAN_permittivity_at_Γ_as_a_median_of_three_cells": {"static": 7.86, "optical": 5.7}, "flaws_summed_over_these_cells": {"Ge with 2 bonds": 5, "Ge with 3 bonds": 3, "Se with 3 bonds": 4, "Se with 1 bonds": 1}}, "definitions": "A cell's barrier is the highest top on the lowest chain of hops found that takes the guest from its lowest site to a site at least 10 Å away, and counts from the lowest site. The search, in r²SCAN, pulled the guest from the low sites in many directions, ran elastic bands between some of them, converged the saddles that mattered, and relaxed to both sides of each. The other methods were run only at the first site and r²SCAN's one or two highest tops, so they can miss their own highest. It's that atom's own barrier, with no field and no other defect. The charge is the whole cell's, and the barrier has no correction for its images. The film's strain energy is that of its atoms as they stand, with the guest taken away, over the untouched film. Its lasting change compares the last site with the first, each emptied and relaxed. Two of the film's atoms count as bonded up to 0.33 Å over their covalent radii's sum, unless both are Si, Ge, B or P and they share two or more N, O or C neighbours. A bond is listed as broken or made only if their distance also changes by over 0.5 Å, and a metal's contacts with metals, Si or Ge aren't listed.", "this_charge's_mean_energy_over_the_stablest_at_mid-gap_eV": {"r²SCAN": 0.4, "HSE06": 0.51}, "mean_barrier_eV": {"r²SCAN": 1.46, "r²SCAN+rVV10": 1.44, "PBEsol": 1.54, "HSE06": 1.42, "DD-PBE0": 1.43}, "methods_spread_percent_of_r²SCAN's": 8, "methods_agree_on_the_cells'_order": true, "rates": {"about": "log₁₀ of the rate a second of such a move, from each method's mean barrier, with an assumed prefactor of 10¹³ a second, no field, and the film and the charge unchanged. An error of 0.2 eV is 1.5 powers of ten at 400 °C.", "100 °C": {"r²SCAN": -6.7, "r²SCAN+rVV10": -6.4, "PBEsol": -7.8, "HSE06": -6.2, "DD-PBE0": -6.3, "r²SCAN's_slowest_and_fastest_cells": [-11.4, -1.8]}, "400 °C": {"r²SCAN": 2.1, "r²SCAN+rVV10": 2.2, "PBEsol": 1.5, "HSE06": 2.4, "DD-PBE0": 2.3, "r²SCAN's_slowest_and_fastest_cells": [-0.5, 4.8]}}, "by_cell": {"cell 1": {"search": "120 pulls and 8 bands met 91 sites and 19 converged saddles, in 6,978 force calls, of which the last 4,600 gained little or nothing.", "barrier_eV": {"r²SCAN": 1.47, "r²SCAN+rVV10": 1.47, "PBEsol": 1.81, "HSE06": 1.32, "DD-PBE0": 1.42}, "r²SCAN": {"lowest_site": {"film's_bonds_changed": {"broken": {"Ge–Se": 3}, "made": {"Ge–Se": 1}}, "neighbours_Å": "Se 2.46, Se 2.52, Se 2.53, Ge 2.55, Se 2.58", "guest's_Bader_charge_e": 1.07, "cell's_moment_μB": 4.0, "guest's_Hirshfeld_moment_μB": 3.94, "lowest_empty_level": {"share_on_the_guest": 0.2}, "film's_strain_energy_eV": 1.97, "atoms_within_3.6_Å_of_the_guest_xyz": "Se -1.71 1.18 1.32; Se 1.93 0.34 1.58; Se 0.62 -2.37 -0.65; Ge -2.09 -0.70 -1.29; Se 0.26 1.92 -1.71; Ge -1.90 2.37 -0.65; Ge 1.97 -2.27 1.79; Ge -1.17 -3.29 0.64"}, "highest_top": {"distance_from_the_lowest_site_Å": 6.3, "film's_bonds_changed_since_then": {"broken": {"Ge–Se": 1, "Se–Se": 1}, "made": {"Ge–Se": 2}}, "neighbours_Å": "Se 2.49, Se 2.58, Se 2.62, Se 3.01", "guest's_Bader_charge_e": 1.15, "cell's_moment_μB": 4.0, "guest's_Hirshfeld_moment_μB": 4.52, "lowest_empty_level": {"share_on_the_guest": 0.02}, "film's_strain_energy_eV": 1.63, "atoms_within_3.6_Å_of_the_guest_xyz": "Se -1.68 0.60 1.74; Se -0.35 -0.97 -2.36; Se 1.56 1.81 1.08; Se -1.91 2.20 -0.75; Se 0.10 -1.62 2.90; Ge -0.22 2.28 2.57; Ge 2.42 -2.51 0.18; Se 2.96 0.45 -1.98"}, "hops": [{"top_eV": 0.71, "neighbours_at_the_top_Å": "Se 2.46, Se 2.50, Ge 2.61, Se 2.76, Se 3.04", "next_site_eV": 0.48, "neighbours_there_Å": "Se 2.47, Ge 2.53, Se 2.54, Se 2.58, Se 2.59, Ge 3.05", "guest_moves_Å": 2.2, "film's_largest_move_Å": 1.3, "lesser_sites_passed": 1}, {"top_eV": 1.17, "neighbours_at_the_top_Å": "Se 2.48, Ge 2.52, Se 2.62, Se 2.66", "next_site_eV": 0.67, "neighbours_there_Å": "Se 2.60, Ge 2.60, Se 2.62, Se 2.63, Se 3.03", "guest_moves_Å": 3.5, "film's_largest_move_Å": 0.7, "lesser_sites_passed": 2}, {"top_eV": 1.47, "neighbours_at_the_top_Å": "Se 2.49, Se 2.58, Se 2.62, Se 3.01", "next_site_eV": 1.02, "neighbours_there_Å": "Se 2.45, Se 2.48, Se 2.65, Se 2.67", "guest_moves_Å": 3.3, "film's_largest_move_Å": 0.9, "lesser_sites_passed": 1}, {"top_eV": 1.38, "top_is": "the highest point of a pull or a band, as no saddle converged", "neighbours_at_the_top_Å": "Se 2.44, Se 2.64, Se 2.69, Se 2.86", "next_site_eV": 1.14, "neighbours_there_Å": "Se 2.49, Se 2.56, Se 2.70, Se 2.73, Se 2.86, Ge 3.08", "guest_moves_Å": 2.6, "film's_largest_move_Å": 1.1, "lesser_sites_passed": 2}, {"top_eV": 1.34, "neighbours_at_the_top_Å": "Se 2.43, Se 2.63, Se 2.65, Se 3.14", "next_site_eV": 1.11, "neighbours_there_Å": "Se 2.45, Se 2.62, Se 2.63, Se 2.67", "guest_moves_Å": 2.7, "film's_largest_move_Å": 0.6, "lesser_sites_passed": 1}, {"top_eV": 1.41, "neighbours_at_the_top_Å": "Se 2.39, Se 2.58, Se 2.61, Se 2.84", "next_site_eV": 1.27, "neighbours_there_Å": "Se 2.49, Se 2.61, Se 2.61, Se 2.64, Ge 3.05", "guest_moves_Å": 3.7, "film's_largest_move_Å": 0.6, "lesser_sites_passed": 1}], "film's_bonds_changed_at_the_end": {"broken": {"Ge–Se": 1, "Se–Se": 1}, "made": {"Ge–Se": 2, "Se–Se": 1}}, "lasting_change_in_the_film_eV": -0.1}}, "cell 2": {"search": "141 pulls and 10 bands met 71 sites and 13 converged saddles, in 6,781 force calls, of which the last 4,023 gained little or nothing.", "barrier_eV": {"r²SCAN": 1.1, "r²SCAN+rVV10": 1.08, "PBEsol": 1.0, "HSE06": 1.16, "DD-PBE0": 1.12}, "r²SCAN": {"lowest_site": {"film's_bonds_changed": {"broken": {"Se–Se": 1}, "made": {"Ge–Se": 1}}, "neighbours_Å": "Se 2.47, Se 2.65, Se 2.65, Se 2.73", "guest's_Bader_charge_e": 1.13, "cell's_moment_μB": 4.0, "guest's_Hirshfeld_moment_μB": 4.54, "film's_strain_energy_eV": 1.24, "atoms_within_3.6_Å_of_the_guest_xyz": "Se -2.24 -0.51 0.90; Se 2.45 -0.18 1.00; Se 0.58 -2.00 -1.65; Se -0.03 2.72 0.23; Ge 2.59 -2.10 -0.41; Se -1.21 1.28 -3.14"}, "highest_top": {"distance_from_the_lowest_site_Å": 11.1, "film's_bonds_changed_since_then": "none", "neighbours_Å": "Se 2.53, Se 2.57, Se 2.69, Se 3.16", "guest's_Bader_charge_e": 1.17, "cell's_moment_μB": 4.0, "guest's_Hirshfeld_moment_μB": 4.61, "film's_strain_energy_eV": 1.07, "atoms_within_3.6_Å_of_the_guest_xyz": "Se 2.05 1.47 -0.27; Se -1.58 -0.95 -1.79; Se -1.14 -1.33 2.04; Se 2.11 -2.08 -1.10; Se -1.16 2.39 2.26; Ge 2.71 0.04 -2.30"}, "hops": [{"top_eV": 0.39, "neighbours_at_the_top_Å": "Se 2.46, Se 2.57, Se 3.02, Se 3.06, Ge 3.15", "next_site_eV": 0.28, "neighbours_there_Å": "Se 2.47, Se 2.59, Se 2.66, Se 2.92", "guest_moves_Å": 2.1, "film's_largest_move_Å": 0.6}, {"top_eV": 0.59, "neighbours_at_the_top_Å": "Se 2.50, Se 2.60, Se 2.82, Se 2.87", "next_site_eV": 0.26, "neighbours_there_Å": "Se 2.47, Se 2.54, Se 2.60, Se 2.75, Ge 3.08", "guest_moves_Å": 2.0, "film's_largest_move_Å": 1.0}, {"top_eV": 0.93, "neighbours_at_the_top_Å": "Se 2.47, Se 2.50, Se 2.53, Ge 2.92, Se 2.93", "next_site_eV": 0.81, "neighbours_there_Å": "Se 2.49, Se 2.50, Se 2.55, Se 2.56, Ge 2.90", "guest_moves_Å": 1.9, "film's_largest_move_Å": 0.8}, {"top_eV": 0.99, "neighbours_at_the_top_Å": "Se 2.49, Se 2.57, Se 2.60, Se 3.10, Se 3.11", "next_site_eV": 0.04, "neighbours_there_Å": "Se 2.55, Se 2.56, Ge 2.56, Se 2.58, Se 2.76, Se 2.76", "guest_moves_Å": 4.7, "film's_largest_move_Å": 0.5, "lesser_sites_passed": 3}, {"top_eV": 1.1, "neighbours_at_the_top_Å": "Se 2.53, Se 2.57, Se 2.69, Se 3.16", "next_site_eV": 0.78, "neighbours_there_Å": "Se 2.53, Se 2.63, Se 2.67, Se 2.75", "guest_moves_Å": 4.4, "film's_largest_move_Å": 0.7, "lesser_sites_passed": 2}], "film's_bonds_changed_at_the_end": "none", "lasting_change_in_the_film_eV": 0.0}}, "cell 3": {"search": "129 pulls and 6 bands met 94 sites and 21 converged saddles, in 8,568 force calls, of which the last 4,184 gained little or nothing.", "barrier_eV": {"r²SCAN": 1.81, "r²SCAN+rVV10": 1.77, "PBEsol": 1.82, "HSE06": 1.79, "DD-PBE0": 1.76}, "r²SCAN": {"lowest_site": {"film's_bonds_changed": {"broken": {"Se–Se": 1}}, "neighbours_Å": "Se 2.42, Se 2.46, Se 2.57, Se 2.58, Se 2.75", "guest's_Bader_charge_e": 1.16, "cell's_moment_μB": 4.0, "guest's_Hirshfeld_moment_μB": 3.94, "highest_filled_level": {"share_on_the_guest": 0.18}, "lowest_empty_level": {"share_on_the_guest": 0.26}, "film's_strain_energy_eV": 2.03, "atoms_within_3.6_Å_of_the_guest_xyz": "Se -1.47 0.66 1.81; Se -2.14 -0.39 -1.14; Se 1.24 1.96 -1.12; Se 1.23 -1.79 -1.40; Se 1.74 0.14 2.12; Ge -1.01 -2.01 -2.32; Ge 2.88 1.42 0.37"}, "highest_top": {"distance_from_the_lowest_site_Å": 8.6, "film's_bonds_changed_since_then": {"made": {"Se–Se": 1}}, "neighbours_Å": "Se 2.49, Se 2.53, Se 2.59, Se 3.14", "guest's_Bader_charge_e": 1.13, "cell's_moment_μB": 4.0, "guest's_Hirshfeld_moment_μB": 4.53, "film's_strain_energy_eV": 1.34, "atoms_within_3.6_Å_of_the_guest_xyz": "Se 1.58 -1.54 1.16; Se -0.73 2.23 -0.93; Se -2.09 -1.04 1.12; Se 1.17 2.33 1.76; Ge -0.64 -3.08 0.59; Se -1.49 -1.03 -2.65; Ge -3.23 -0.89 -0.98"}, "hops": [{"top_eV": 1.45, "neighbours_at_the_top_Å": "Se 2.42, Se 2.45, Se 2.56, Ge 2.79", "next_site_eV": 1.03, "neighbours_there_Å": "Se 2.50, Se 2.56, Se 2.60, Se 2.61", "guest_moves_Å": 3.6, "film's_largest_move_Å": 1.1, "lesser_sites_passed": 1}, {"top_eV": 1.18, "top_is": "the highest point of a pull or a band, as no saddle converged", "neighbours_at_the_top_Å": "Se 2.49, Se 2.57, Se 2.60, Se 2.62", "next_site_eV": 0.8, "neighbours_there_Å": "Se 2.50, Se 2.51, Se 2.60, Se 2.62", "guest_moves_Å": 0.1, "film's_largest_move_Å": 0.8}, {"top_eV": 1.38, "neighbours_at_the_top_Å": "Se 2.45, Se 2.55, Se 2.73, Se 3.08, Se 3.14", "next_site_eV": 0.55, "neighbours_there_Å": "Se 2.40, Se 2.45, Se 2.54, Ge 2.61, Se 2.64", "guest_moves_Å": 5.0, "film's_largest_move_Å": 1.4, "lesser_sites_passed": 1}, {"top_eV": 1.81, "neighbours_at_the_top_Å": "Se 2.49, Se 2.53, Se 2.59, Se 3.14", "next_site_eV": 1.25, "neighbours_there_Å": "Se 2.43, Se 2.45, Ge 2.51, Se 2.57, Se 2.78", "guest_moves_Å": 5.7, "film's_largest_move_Å": 1.4, "lesser_sites_passed": 2}, {"top_eV": 1.78, "neighbours_at_the_top_Å": "Se 2.41, Ge 2.49, Se 2.60, Se 2.84, Se 3.02", "next_site_eV": 1.46, "neighbours_there_Å": "Se 2.57, Se 2.59, Se 2.59, Se 2.62", "guest_moves_Å": 2.9, "film's_largest_move_Å": 0.7, "lesser_sites_passed": 1}], "film's_bonds_changed_at_the_end": {"made": {"Se–Se": 1}}, "lasting_change_in_the_film_eV": 0.0}}}, "doubts": ["Some of these results are doubtful; see the notes after them."], "notes_on_the_results": {"doubts": ["At the lowest site in cell 1, the guest binds to or undoes a flaw of the cell's own (Ge with 2 bonds, Se with 3 bonds), which may hold some of the charge, and may be rarer in a real film.", "At the lowest site in cell 2, in PBEsol, a hole lies in the film, or in a new bond between its anions.", "At the lowest site in cell 2, the guest binds to or undoes a flaw of the cell's own (Ge with 2 bonds), which may hold some of the charge, and may be rarer in a real film.", "At the lowest site in cell 3, the guest binds to or undoes a flaw of the cell's own (Se with 1 bonds), which may hold some of the charge, and may be rarer in a real film."]}, "run_times": ["further relaxations at one charge, in r²SCAN at the searches' cutoff, in our DFT code, 3 runs (103 atoms): 236 to 245 s each on one H100.", "a stretch of the search for hops, in r²SCAN at the searches' cutoff, in our DFT code, 3 runs (103 atoms): 1,633 to 2,308 s each on one H100.", "bands that could complete a lower chain, in r²SCAN at the searches' cutoff, in our DFT code, 2 runs (103 atoms): 91 to 118 s each on one H100.", "single points in r²SCAN, with the search for lower states, in our DFT code, 10 runs (102 to 103 atoms): 566 to 2,444 s each on 8 vCPUs (AMD EPYC 9755).", "single points in r²SCAN, then r²SCAN+rVV10, then PBEsol, with the search for lower states, in our DFT code, 9 runs (103 atoms): 716 to 1,128 s each on 8 vCPUs (AMD EPYC 9755).", "single points in HSE06, then DD-PBE0, with the search for lower states, in our DFT code, 9 runs (103 atoms): 48 to 65 s each on one H100.", "relaxations of the film with the guest taken out, in r²SCAN at the searches' cutoff, in our DFT code, 3 runs (102 atoms): 554 to 1,089 s each on 4 vCPUs (AMD EPYC 9755)."]}